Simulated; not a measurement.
{"formula": "VGaAl", "space_group": "I4/mmm", "property": "optical response and colour of a metal", "method": {"name": "r²SCAN", "program": "dft", "known_error": "In our tests on 21 metals, its reflectance near 633 nm missed the measured one by 4 percentage points in the median, but by 19 to 28 in copper, TiN and AuAl₂, and in an earlier test by 38 in VN."}, "notes": ["The spectrum is that of independent particles, without local fields or spin–orbit coupling. The free electrons' damping isn't calculated, but taken as 0.1 eV. The transitions between bands are smeared by 0.1 eV, and their lifetimes, which would smooth peaks and dips, are left out.", "A reflectance is a flat surface's at normal incidence, and the colour is that of its mirror reflection in daylight. They and ε are means over polarisations. The film is free-standing and has that mean ε, and the sunlight is AM1.5G. The sphere is far smaller than the wavelength, and a value for a range is a mean over photon energy. The dip is the lowest clear local minimum from 390 to 750 nm, and its place is only rough.", "The lowest plasmon is taken as the first energy at which ε₁ rises through zero with an ε₂ under 2, or under 5 if that zero is sharp. The strongest peak of energy loss can lie far higher. Over 8 eV ε₁ often grazes zero, so the plasmon can be many eV wide, and another zero could have counted. Its energy hasn't been tested against measurement."], "structure": {"cell": {"a": 3.764, "c": 12.886}, "sites": [["V", "4c", 0, 0.5, 0], ["Ga", "4e", 0, 0, 0.146], ["Al", "4e", 0, 0, 0.3441]], "relaxed_in": "r²SCAN", "starting_structure": "a calculated one from the Alexandria database"}, "values": {"unscreened_plasma_energy_of_free_electrons_eV": 4.27, "least_unscreened_plasma_energy_over_polarisations_eV": 2.06, "polarisation_of_plasmon_and_onset": "across c", "lowest_plasmon_eV": 17.35, "interband_onset_eV": null, "reflectance_percent": {"450 nm": 50, "550 nm": 47, "633 nm": 49, "650 nm": 48}, "permittivity_at_633_nm": {"ε1": 7.9, "ε2": 20}, "dip_in_reflectance": {"wavelength_nm": 690, "reflectance_percent": 47}, "interband_ε2": {"0.5 eV": 41, "0.75 eV": 34, "1 eV": 30, "1.25 eV": 24, "1.5 eV": 19, "2 eV": 19, "3 eV": 24, "5 eV": 17}, "colour_CIELAB": {"L*": 75, "a*": 2, "b*": -3, "C*": 4}, "sunlight_absorbed_by_an_opaque_piece_percent": 46, "daylight_through_a_10_nm_film_percent": 24, "width_of_hyperbolic_range_eV": 0.0, "absorption_of_a_small_sphere_in_water_um2_per_um3": {"400 to 700 nm": 9.9, "700 to 1350 nm": 5.8}, "mean_interband_ε2_from_800_to_2500_nm": 29}, "ground_state": {"method": "r²SCAN", "program": "dft", "energy_above_hull_meV_per_atom": 81, "magnetic_order": "none"}, "notes_on_the_results": {"notes": ["The free electrons' plasma energy is 4.27 eV (5.0 across c and 2.1 along c). The plasmon is given for light polarised across c, where the crystal conducts best. That polarisation's ε₁ first rises through zero at 1.49 eV, but with an ε₂ of 18 that is too damped to count as a plasmon. The lowest zero that is sharp, or has little loss, is the plasmon at 17.35 eV.", "Up to 8 eV, the mean ε₂ of the transitions between bands has local peaks of 24 at 3.0 eV and 18 at 5.1 eV. For light polarised across c, the ε₂ of the transitions between bands is already over 1 at 0.3 eV, the lowest energy that is looked at, so no onset is given. A clear window, in which it stays under 1 just above the plasmon, is looked for only where the plasmon lies under 5 eV.", "Between 0.5 and 5 eV, a small sphere of it in water absorbs with its most prominent peak at 4.56 eV, where its cross-section for each volume is 45 μm² per μm³ and ε is −2.5 + 9.4i for the polarisation that absorbs most. The sphere's plasmon needs ε₁ near −3.5 and a small ε₂.", "From 0.3 eV, the lowest energy that is looked at, to 1.49 eV, ε₁ is negative for one polarisation and positive for another, and that is the widest of several such stretches. But to count as hyperbolic it has to be larger in size than ε₂ in both, and no such range is 0.05 eV wide. Within that stretch it comes nearest at 0.40 eV, where ε is −113 + 82i across c and 32 + 37i along c.", "The remaining notes are on the crystal's structure and ground state.", "The crystal's relaxation began in space group Immm with 6 atoms in the primitive cell, and ended within 0.03 Å of the higher symmetry of space group I4/mmm."]}, "run_times": {"this_property": ["r²SCAN single point with independent-particle optics (6 atoms, 720 k-points, 39 empty bands, k·p interpolation between the k-points): 11 min on 4 vCPUs (AMD EPYC)."]}}